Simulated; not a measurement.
{"formula": "Cu2HfTe2Se", "space_group": "C2/m", "property": "point defect", "of": {"defect": "interstitial H"}, "method": {"name": "r²SCAN supercell at one k-point, searched from several starting structures in PBEsol, corrected for its size, and set against HSE06's band edges", "program": "VASP 6.6.1, with our DFT code for the band edges and the permittivity, and pydefect 0.10.1 for the correction", "known_error": "Hydrogen's levels were 0.07 eV from measured ones on average in eight semiconductors; formation energies were 0.5 eV off for Schottky and Frenkel pairs, nearly all in halides, and a like calculation of neutral oxygen vacancies was 0.8 eV off."}, "notes": ["Charges from +1 to −1 were calculated, in a supercell of 48 atoms whose images lie 10.8 Å apart. There, at one mean-value k-point, away from Γ, VASP relaxed twelve defect structures with PBEsol, and then, with r²SCAN, the best at each charge that the defect held. A relaxation stops, often at its first step in the second functional, once it is predicted to gain under 4 meV more in the first or 8 meV in the second, and that gain is counted. One that runs out of steps may have up to 50 meV left. The size correction (after Kumagai and Oba) uses a static permittivity of 11 to 20 by axis.", "H₂ is taken as no richer than at 1000 K and 1 bar, and all else is at 0 K.", "The remaining notes are on the crystal's structure and ground state.", "r²SCAN puts Cu's and Ag's filled d levels too high, so such a compound's gap is typically 0.6 to 1.1 eV too narrow, and can close."], "caution": "Some of these results are doubtful; see the notes after them.", "structure": {"cell": {"a": 19.885, "b": 4.021, "c": 7.238, "beta": 98.39}, "sites": [["Cu", "4i", 0.0451, 0, 0.1569], ["Cu", "4i", 0.287, 0, 0.5761], ["Hf", "4i", 0.3579, 0, 0.9488], ["Te", "4i", 0.2498, 0, 0.2166], ["Te", "4i", 0.419, 0, 0.6294], ["Se", "4i", 0.083, 0, 0.854]], "relaxed_in": "r²SCAN", "starting_structure": "a calculated one from the Open Quantum Materials Database"}, "values": {"host_band_gap_eV": 0.89, "stable_charges": [1, 0, -1], "transition_levels": [{"charges": "+1/0", "above_valence_band_eV": 0.19, "below_conduction_band_eV": 0.7}, {"charges": "0/-1", "above_valence_band_eV": 0.38, "below_conduction_band_eV": 0.51}], "formation_energy_with_fermi_level_at_valence_band_top_eV": {"+1": 1.75, "0": 1.94, "-1": 2.32}, "formation_energy_with_fermi_level_in_mid_gap_eV": 1.87, "growth_for_these_energies": {"favours_the_defect": "most", "chemical_potentials_from_elements_at_0_K_eV": {"H": -0.71}, "in_equilibrium_with": ["H₂ gas at 1000 K and 1 bar"]}, "unpaired_electrons": {"+1": 0, "0": 1, "-1": 0}}, "ground_state": {"method": "r²SCAN", "program": "our DFT code", "energy_above_hull_meV_per_atom": 14, "magnetic_order": "none"}, "notes_on_the_results": {"notes": ["Aligned by the mean electrostatic potential, HSE06's valence-band top lies 0.31 eV below r²SCAN's, and its conduction-band bottom 0.09 eV above r²SCAN's, whose gap is 0.49 eV with the supercell's settings. These values leave out spin–orbit coupling, which narrows the ground state's gap by 0.09 eV. Unless it is said below, a deep level stays put while those edges move, so its depth changes by that edge's shift.", "At a charge of +1, it has 1 Se at 1.52 Å. At a charge of 0, with one unpaired electron and 65% of the atoms' spin on one Cu, one Te, one Hf and one H, it has 1 Cu at 1.66 Å and 1 Hf at 1.96 Å. At a charge of −1, it has 1 Hf at 1.80 Å.", "The following capture's numbers are only for information, and aren't settled, since its level may in truth be shallow. At a charge of 0 the defect can capture an electron from the conduction-band bottom, which frees 0.51 eV. The atoms then move, by 4.3 amu^½ Å in mass-weighted distance, and give 0.36 eV to phonons, so the emission peaks at 0.15 eV. Of that relaxation, 0.03 eV is the correction for the cell's size, mostly for the ions' polarisation beyond it. The motion and its forces are only those within the cell. By the forces that set off that motion, the phonons' mean energy is 91 meV, and so the Huang–Rhys factor is 3.9. That makes the band 0.43 eV wide at half its height in the cold, and 0.44 eV at 300 K. The two states' parabolas cross 0.02 eV up, which is the classical barrier to capture without light. Any error in HSE06's gap passes into these energies.", "The level (+1/0) lies inside r²SCAN's own valence band, and would leave the gap if it moved with that edge to HSE06's. The depth of the level (0/−1) is nearly all the valence-band top's move to HSE06's and the size correction, so it may in truth be shallow. The charge 0 is stable by only 0.09 eV, which is within this method's error, so it may not be stable at all. Only its likeliest places were calculated, so a lower one may have been missed. Only the nearest neighbours are listed, so longer bonds may be left out."]}, "run_times": {"this_property": ["Our DFT code, r²SCAN single point (12 atoms, 36 k-points): 14 s on 4 vCPUs (AMD EPYC).", "Our DFT code, HSE06 single point with band energies (12 atoms, 64 k-points, bands at 4 k-points): 6.8 min on 16 vCPUs (AMD EPYC).", "Our DFT code, HSE06 single point (12 atoms, 64 k-points): 3.2 min on 16 vCPUs (AMD EPYC).", "Our DFT code, r²SCAN single point with band energies (12 atoms, 80 k-points, bands at 4 k-points): 19 s on 4 vCPUs (AMD EPYC).", "Our DFT code, r²SCAN DFPT Γ-point phonons, permittivity and Born charges with their ground state (12 atoms, 135 k-points, 375-point k-mesh for the density and further k-points of its own for the field's response): 5.8 min on 16 vCPUs (AMD EPYC).", "pydefect, finite-size charge corrections, 20 runs: 2 to 3 s each on 4 vCPUs (Intel Xeon), summing to 42 s.", "Its runs, timed or not, include those on the perfect crystal, and any on an element, but not those behind its hull of competing phases."]}}